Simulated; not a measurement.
{"formula": "YOF", "space_group": "P4/nmm", "property": "core-level binding energy in X-ray photoemission", "of": {"line": "O 1s"}, "method": {"name": "HSE06 without the valence electrons' spin–orbit coupling, with a core electron taken out of one atom in a supercell of 48 atoms, and the valence electrons relaxed (ΔSCF)", "program": "dft", "known_error": "In our tests without moments, this calculation in HSE06 missed 25 measured lines of B to Ti by 0.45 eV on average, mostly on the low side."}, "notes": ["The hole leaves the supercell charged. The DFT code adds 0.75 eV for its periodic images, with the electrons' permittivity of 2.9 to 3.4 that it gives in r²SCAN.", "Counted from the valence band's top, an energy tells as much of that top as of the atom's charge, and a spectrum that is counted from the Fermi level would lie higher.", "The energies are the calculation's own, with no measured line to set their scale. In the supercell, the DFT code's search for a lower state of the electrons was off. Satellites, vibrations and surfaces are left out.", "The remaining notes are on the crystal's structure and ground state.", "A real form can lie above another if it is made at high pressure or temperature. DFT can also misrank two forms, as r²SCAN puts rutile above anatase, and hcp Co above bcc.", "The gap in r²SCAN is typically 20 to 30% too narrow, by our tests."], "values": {"binding_energy_from_the_valence_band_top_eV": 526.1, "counted_from": "the valence band's top"}, "structure": {"origin_choice": 2, "cell": {"a": 3.833, "c": 5.45}, "sites": [["Y", "2c", 0.25, 0.25, 0.2113], ["O", "2a", 0.75, 0.25, 0], ["F", "2b", 0.75, 0.25, 0.5]], "relaxed_in": "r²SCAN", "starting_structure": "a calculated one from the Materials Project"}, "ground_state": {"method": "r²SCAN", "program": "dft", "energy_above_hull_meV_per_atom": 17, "magnetic_order": "none"}, "notes_on_the_results": {"notes": ["The same calculation in plain r²SCAN gives 527.52 eV. Part of that difference is the core's own, and alike in all of the element's crystals.", "The remaining notes are on the crystal's structure and ground state.", "The crystal lies 17 meV per atom above another structure of this formula, a measured one (COD 2106385) in space group R-3m."]}, "run_times": {"this_property": ["HSE06 single point (6 atoms, 64 k-points): 7 s on 16 vCPUs (AMD EPYC).", "r²SCAN DFPT permittivity and Born charges with their ground state (6 atoms, 108 k-points, further k-points of its own for the field's response): 9 s on 4 vCPUs (AMD EPYC).", "pydefect, image-charge correction: 2 s on 4 vCPUs (AMD EPYC).", "HSE06 ΔSCF core-level binding energy from a ground state and a spin-polarised core-hole run (48 atoms, 2×2×2 k-mesh): 6.3 min on 16 vCPUs (AMD EPYC).", "r²SCAN single point (6 atoms, 64 k-points): 5 s on 4 vCPUs (AMD EPYC).", "r²SCAN ΔSCF core-level binding energy from a ground state and a spin-polarised core-hole run (48 atoms, 2×2×2 k-mesh): 21 s on 16 vCPUs (AMD EPYC).", "Together these used 1.8 vCPU-hours."]}}